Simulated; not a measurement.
{"material": "amorphous Si₇₅Mg₂₅ oxide", "nominal_atomic_percent": {"Mg": 9.09, "O": 63.64, "Si": 27.27}, "how_its_cells_were_made": "The learned potential PET-MAD-S 1.6 cooled 6 melts of about 99 atoms (starting temperature 3600 to 4400 K) at 79 to 96 K/ps, with its pressure corrected to DFT's, to 45% of their starting temperature, and then to 300 K in a few ps. VASP, in r²SCAN+rVV10 without spin, then relaxed each glass's atoms and volume at 0 K. Springs kept the hot anions from pairing. So fast a quench leaves more disorder than a real glass has, and the composition may really crystallise or unmix.", "cell": "Number 5 of 6. One cell's values scatter about the glass's.", "atoms_in_the_cell": {"Mg": 9, "O": 63, "Si": 27}, "structure": {"method": "A learned potential's quench, last relaxed in r²SCAN+rVV10 by our DFT code.", "cubic_cell_side_angstrom": 11.192, "positions_angstrom": {"Mg": [[4.83, 7.44, 9.55], [5.52, 2.05, 0.54], [7.75, 9.09, 9.02], [5.67, 0.65, 4.33], [7.33, 0.46, 10.3], [4.0, 7.47, 6.53], [0.32, 1.73, 1.1], [7.13, 8.95, 5.35], [3.37, 2.67, 2.64]], "O": [[8.48, 10.63, 2.34], [10.71, 7.3, 5.24], [5.92, 10.24, 3.06], [3.86, 8.55, 2.61], [4.79, 8.79, 7.99], [8.24, 3.44, 8.41], [7.99, 2.81, 3.53], [3.83, 10.75, 4.16], [4.13, 6.08, 8.29], [1.25, 3.05, 5.39], [6.81, 7.64, 9.93], [2.05, 4.74, 0.17], [0.15, 7.34, 7.78], [3.79, 11.06, 8.95], [1.27, 0.16, 4.73], [1.96, 9.17, 8.64], [4.28, 7.36, 0.22], [10.33, 9.18, 3.59], [6.57, 6.3, 1.09], [0.01, 0.28, 10.7], [0.42, 5.22, 6.34], [10.36, 2.01, 8.94], [7.8, 9.63, 7.15], [6.49, 2.17, 10.01], [5.67, 3.91, 8.12], [3.64, 2.68, 0.67], [1.53, 7.03, 10.03], [6.27, 10.31, 9.52], [10.08, 3.05, 6.6], [8.75, 4.93, 1.18], [6.53, 3.6, 1.41], [10.37, 9.45, 0.94], [8.82, 10.43, 10.14], [7.26, 11.19, 5.17], [6.98, 4.7, 10.29], [10.84, 8.94, 9.67], [11.13, 0.12, 2.38], [3.45, 3.99, 4.17], [1.35, 2.35, 10.52], [6.55, 0.44, 0.91], [11.0, 5.97, 0.45], [10.1, 2.72, 1.85], [3.42, 3.68, 9.38], [5.38, 2.1, 3.05], [8.21, 7.81, 4.38], [1.34, 0.6, 8.41], [5.19, 8.72, 5.06], [1.57, 1.92, 2.73], [3.36, 3.9, 6.86], [4.15, 5.96, 2.62], [5.78, 0.15, 7.23], [6.01, 4.55, 3.81], [3.42, 1.69, 5.34], [9.98, 6.73, 2.74], [2.12, 7.36, 6.05], [10.34, 1.65, 4.22], [2.03, 7.01, 1.48], [8.8, 7.39, 0.4], [8.39, 1.05, 7.44], [2.81, 10.56, 6.61], [10.24, 4.14, 4.23], [4.63, 6.08, 5.38], [6.82, 8.96, 1.06]], "Si": [[4.66, 9.36, 3.72], [9.74, 7.7, 4.04], [2.78, 0.18, 5.25], [11.05, 3.91, 5.62], [4.58, 5.31, 4.05], [2.45, 10.62, 8.18], [10.02, 10.11, 2.36], [0.52, 1.04, 3.62], [6.82, 3.52, 9.18], [7.18, 7.59, 0.29], [6.53, 3.26, 3.03], [9.27, 2.38, 7.78], [7.37, 11.15, 6.76], [2.68, 3.4, 10.75], [0.66, 6.85, 6.28], [3.66, 7.21, 1.66], [6.97, 10.36, 1.8], [9.66, 6.29, 1.25], [1.38, 6.22, 0.24], [9.63, 2.88, 3.35], [10.28, 10.05, 10.65], [7.23, 4.89, 0.67], [5.16, 10.32, 8.39], [4.15, 4.5, 8.14], [2.85, 3.24, 5.52], [0.49, 1.33, 9.53], [0.84, 8.06, 9.01]]}}, "density": {"method": "The volume that VASP's r²SCAN+rVV10 gave after the learned potential's quench.", "known_error": "It was 4% from the measured density (root mean square) in 45 oxide glasses and dense films.", "g_per_cm3": 2.35}, "thermal_conductivity": {"method": "Calculated by the harmonic theory of Allen and Feldman, in r²SCAN+rVV10 without spin, by our plane-wave PAW DFT code. That relaxed the cell's atoms again at its volume, to 0.003 eV/Å, and found its force constants by perturbation theory, at 500 eV and Γ. They were interpolated to 4×4×4 wavevectors, with the long-ranged forces of the Born charges. A mode's diffusivity sums its couplings to the others by the heat flux, and we gave that sum's delta function a Gaussian's standard deviation of 1.5 meV, which is four spacings of the lower half of the modes. The modes have Bose–Einstein statistics, and the structure is frozen at every temperature. Anharmonicity, the long free paths of sound waves, any electrons' heat and a film's interfaces are left out.", "known_error": "It usually reads low, and it failed its check on films. For about 55 bulk oxide glasses at room temperature, it gave a median 0.8 of the measured value, and 0.65 to 1.1 for eight in ten. About a quarter of those were measured as diffusivities, which we multiplied by our own heat capacities. For 19 oxide and nitride films the median was 0.8 too, but that range was 0.5 to 1.6, and it predicted the changes between one laboratory's films no better than assuming none. In–Zn and In–Ga–Zn oxides read 0.45 to 0.75, and no oxide of Hf or Zr could be checked. Other temperatures are nearly unchecked, and the cold values can be much lower still, as Si₃N₄'s was at 100 K.", "at_300_k_w_per_m_k": 1.05, "along_x_y_and_z_at_300_k_w_per_m_k": [1.08, 1.02, 1.04], "by_temperature_w_per_m_k": {"100 K": 0.519, "150 K": 0.731, "200 K": 0.876, "250 K": 0.977, "300 K": 1.05, "400 K": 1.15, "500 K": 1.21, "600 K": 1.25}}, "dielectric_response": {"method": "Perturbation theory in r²SCAN+rVV10 by our DFT code, on a shifted 2×2×2 mesh, with the ions' part from the harmonic modes at Γ. One soft mode can dominate that part in a cell.", "known_error": "These weren't themselves checked against measurements. In 356 oxide cells both constants were a median 2% above those of a method in VASP, whose static constant erred by about 25% against measured oxides. That one was 1.6 to 1.8 times too high for five of nine films with much La or Zr, and only 0.4 to 0.6 of the four highest measured constants, those of Nb₂O₅, SrTa₂O₆, LaLuO₃ and a bismuth borate.", "electronic_dielectric_constant": 2.26, "static_dielectric_constant": 4.79, "mean_born_charges_e": {"Mg": 1.97, "O": -1.65, "Si": 3.2}}, "run_times": ["r²SCAN+rVV10 relaxation, perturbation theory with a field and Allen–Feldman sums in our DFT code (99 atoms): 377 s on 16 vCPUs (AMD EPYC)."]}